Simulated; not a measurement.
{"formula": "BaAg2BSe4", "space_group": "I-42m", "property": "orbital make-up of the electronic states", "method": {"name": "r²SCAN, with Löwdin's projections of the states", "program": "our DFT code", "known_error": "In our tests on 61 crystals, our DFT code and VASP agreed within 0.05 eV on a centre and 1 point on a share nine times in ten, but another choice of orbitals often changes a share by 10 to 60% of itself, and typically moves a centre by 0.1 eV, or by 0.3 for an early metal's d and 0.7 for a metal's p."}, "notes": ["Our DFT code projects the states on free atoms' orbitals, made orthogonal by Löwdin's method, and our own script averages over energy, so counts and shares are approximate.", "A shell's centre is the mean energy of the middle 80% of its filled states, over all its element's atoms, and its marks are the means around their 10% and 90% points. Its count includes its share of the bonds, so a formally empty shell has one too.", "Energies are from the Fermi level, and states are counted down to −12 eV, or −17 for Ba 5p, B 2p and Se 4p. A shell may have gaps between its marks, so its centre is a mean and needn't be a level. Weight in a distant band can pull a mark far out, and the centre too.", "Densities of states are of both spins, and are converged to about 5%, except beside narrow peaks and in dips. Those at the Fermi level are averaged over about 0.1 eV, so beside a steep edge they take in its tail.", "The rest of the states lies in shells that aren't named, such as most elements' outer s, or in no orbital, as between the atoms. Most metals' empty p shells aren't projected on, so their neighbours' counts and shares take in part of that weight.", "The empty d shell of Ba is projected on for the shares, and not for the counts.", "The d shell of Ba is wide enough to take in part of the neighbours' states, so its weight at the Fermi level can be too high.", "These states are calculated without spin–orbit coupling, which would split Ba 5p and Se 4p."], "structure": {"cell": {"a": 6.865, "c": 8.007}, "sites": [["Ag", "4d", 0, 0.5, 0.25], ["Ba", "2a", 0, 0, 0], ["B", "2b", 0, 0, 0.5], ["Se", "8i", 0.1785, 0.1785, 0.3603]], "relaxed_in": "r²SCAN", "starting_structure": "a calculated one from the Alexandria database"}, "values": {"filled_shells": {"Ag 4d": {"electrons_per_atom": 9.8, "centre_eV": -3.87, "lower_mark_eV": -4.8, "upper_mark_eV": -2.4}, "Ba 5p": {"electrons_per_atom": 6.0, "centre_eV": -12.63, "lower_mark_eV": -13.4, "upper_mark_eV": -12.1}, "B 2p": {"electrons_per_atom": 2.3, "centre_eV": null, "lower_mark_eV": null, "upper_mark_eV": -2.4}, "Se 4p": {"electrons_per_atom": 4.7, "centre_eV": -2.68, "lower_mark_eV": -5.6, "upper_mark_eV": -0.7}}, "states_at_the_fermi_level_per_eV_per_atom": 0.47, "mean_states_per_eV_per_atom_in_ranges_from_the_fermi_level": {"−1.5 to 0 eV": 0.59, "−0.3 to 0 eV": 0.39, "0 to 0.3 eV": 0.32, "0 to 1.5 eV": 0.085}, "shares_at_the_fermi_level_percent": {"Se 4p": 74, "Ag 4d": 17, "Ba 5d": 2, "B 2p": 2, "the rest": 5}, "states_at_the_fermi_level_per_eV_per_atom_of_its_element": {"Ag 4d": 0.33, "Ba 5d": 0.086, "B 2p": 0.063, "Se 4p": 0.69}}, "ground_state": {"method": "r²SCAN", "program": "our DFT code", "energy_above_hull_meV_per_atom": 4, "magnetic_order": "none"}, "notes_on_the_results": {"notes": ["Part of B 2p lies far down, among the s bands, which pull its lower mark down to −13.2 eV, and can pull its centre too, which comes out at −6.27 eV, so neither is given as a value.", "Within 1.5 eV of the Fermi level the density of states, per eV and atom and averaged over about 0.1 eV, is highest (1.00) at −1.30 eV. It stays above half of that from −2.33 to −0.88 eV, which reaches beyond those 1.5 eV. Within 1.5 eV of the Fermi level it is lowest (0.000) at +1.35 eV."]}, "run_times": {"this_property": ["Our DFT code, r²SCAN single point with density of states, 2 runs (8 atoms, 8×8×8 k-mesh, 14×14×14 k-mesh for the density of states): 37 to 40 s each on 16 vCPUs (AMD EPYC).", "Of these, the runs added for the analysis of the shells (methods run: r²SCAN) used 11 vCPU-minutes.", "Of these, the runs added for the analysis of the Fermi level (methods run: r²SCAN) used 9.9 vCPU-minutes.", "A calculation may also rest on runs that weren't added for it."]}}